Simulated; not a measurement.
{"formula": "Sc4AgInGa2", "space_group": "R-3m", "property": "electric field gradients and quadrupole couplings", "method": {"name": "r²SCAN", "program": "dft", "known_error": "In our tests on 74 crystals, 83 quadrupole couplings of various elements lay typically 10% from the measured ones, and within 25% four times in five, though small ones can be far off."}, "notes": ["The gradients are for atoms at rest. Vzz is the tensor's principal value of largest size. A coupling is the size of eQVzz/h, for the isotope's tabulated quadrupole moment Q (Stone, IAEA, INDC(NDS)-0833, 2021). A site's number counts its element's sites in the structure's order.", "Spin–orbit coupling is left out, which can move the gradients at and beside In. In our tests it moved some heavy elements' by next to nothing, and Bi's in Bi₂Se₃ by over half."], "caution": "Some of these results are doubtful; see the notes after them.", "values": {"sites": {"Sc1": {"Vzz_1e21_V_per_m2": -0.49, "asymmetry": 0.0, "isotope": "45Sc", "quadrupole_coupling_size_MHz": 2.59, "highest_NQR_line_MHz": 0.554}, "Sc2": {"Vzz_1e21_V_per_m2": 0.69, "asymmetry": 0.0, "isotope": "45Sc", "quadrupole_coupling_size_MHz": 3.69, "highest_NQR_line_MHz": 0.792}, "Ag": {"Vzz_1e21_V_per_m2": 0.97, "asymmetry": 0.0}, "In": {"Vzz_1e21_V_per_m2": -0.78, "asymmetry": 0.0, "isotope": "115In", "quadrupole_coupling_size_MHz": 14.5, "highest_NQR_line_MHz": 2.42}, "Ga": {"Vzz_1e21_V_per_m2": 1.17, "asymmetry": 0.0, "Vzz_axis": "along c (towards a neighbouring Sc)", "isotope": "69Ga", "quadrupole_coupling_size_MHz": 4.86, "highest_NQR_line_MHz": 2.43}}}, "structure": {"cell": {"a": 4.828, "c": 23.777}, "sites": [["Sc", "6c", 0, 0, 0.1223], ["Sc", "6c", 0, 0, 0.3729], ["Ag", "3a", 0, 0, 0], ["In", "3b", 0, 0, 0.5], ["Ga", "6c", 0, 0, 0.2522]], "relaxed_in": "r²SCAN", "starting_structure": "a calculated one from the Alexandria database"}, "ground_state": {"method": "r²SCAN", "program": "dft", "energy_above_hull_meV_per_atom": 54, "magnetic_order": "none"}, "notes_on_the_results": {"notes": ["By Löwdin's projections, Ga's p orbital along the axis of Vzz holds 0.90 electrons, and the two across it 0.94 each on average. These counts move charge from anions to cations, so they compare only between sites with like neighbours, and to about 0.03 electron. In our tests an imbalance of under 0.2 electron followed the gradient poorly.", "At Sc1, Sc2, Ag and In, a coarser mesh of k-points may change the gradient by up to a quarter, or by 0.04 × 10²¹ V/m² where it is small."]}, "run_times": {"this_property": ["r²SCAN single point with electric field gradients, 2 runs (8 atoms): 9 s (1,323 k-points) and 17 s (2,916 k-points) on 16 vCPUs (AMD EPYC).", "r²SCAN single point (8 atoms, 500 k-points): 16 s on 4 vCPUs (AMD EPYC).", "Together these used 8.0 vCPU-minutes."]}}